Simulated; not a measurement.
{"formula": "Co2NiIrAl4", "space_group": "R-3m", "property": "vacancy", "of": {"defect": "Al vacancy", "site": ["Al", "6c", 0, 0, 0.3735], "ends_as": "Co on Al's site beside a vacancy of Co", "charge": 0}, "method": {"name": "r²SCAN supercell, relaxed in a fixed cell", "program": "dft", "known_error": "In 25 pure metals the vacancy's energy was 0.3 eV from the measured one on average and up to 1.1 eV off; no alloy or metallic compound was checked, and of magnetic compounds only two oxides, whose O vacancies were 0.3 and 0.9 eV too high."}, "notes": ["It is in an antiferromagnetic supercell of 96 atoms that repeats every 10.9 Å.", "In the compound the chemical potential of Al is at most its element's, and wherever it is lower, the vacancy costs less by as much.", "An element's sites are numbered in the order in which the structure lists them.", "The values leave out spin–orbit coupling.", "The remaining notes are on the crystal's structure and ground state.", "r²SCAN puts the magnetic metals Cr, Fe and Co too low in energy beside many of their compounds, so one that has been made can seem unstable, most of all where that element is among its competing phases.", "r²SCAN can give a metal moments that are too large, or that the real one lacks, and can choose the wrong order."], "caution": "The crystal's structure or ground state is in some doubt; see the notes after the results.", "values": {"formation_energy_with_its_atom_put_in_its_element_eV": 2.72, "the_same_with_no_atom_moved_eV": 3.4, "element_as": "fcc Al (space group Fm-3m)", "change_of_net_moment_muB": 0.5}, "structure": {"cell": {"a": 4.107, "c": 20.11}, "sites": [["Co", "6c", 0, 0, 0.2512], ["Ni", "3a", 0, 0, 0], ["Ir", "3b", 0, 0, 0.5], ["Al", "6c", 0, 0, 0.1233], ["Al", "6c", 0, 0, 0.3735]], "relaxed_in": "r²SCAN", "starting_structure": "a calculated one from the Alexandria database"}, "ground_state": {"method": "r²SCAN", "program": "dft", "energy_above_hull_meV_per_atom": 6, "magnetic_order": "antiferromagnetic"}, "notes_on_the_results": {"notes": ["Of the sites that DFT relaxed, the cheapest is Al2.", "Relaxing moves the nearest atoms: 4 Co by up to 2.32 Å inwards; 3 Ni by 0.06 Å outwards on average; 1 Ir by under 0.01 Å; 6 Al by 0.07 Å inwards on average. One Co atom moves into the empty site and leaves its own, so the defect is an antisite beside a vacancy of Co. The distances that shorten by 0.4 Å or more, to under 3.6 Å, are 3 Co–Co from 4.07 to 2.55 Å, 1 Co–Ir from 5.00 to 2.68 Å and 3 Al–Co from 4.76 to 2.95 Å.", "A learned potential (PET-OMat) gave DFT its first guesses. It also pushed the atoms around this vacancy to look for other minima, and the lowest that it reached in that way led DFT to the form that counts. Such a search can miss a still lower one. Also relaxed: Al1, 0.54 eV higher (its largest move is Al's 0.06 Å); Al2 from its first guess, 0.58 eV higher (its largest move is Al's 0.05 Å).", "The remaining notes are on the crystal's structure and ground state.", "In its magnetic order, a distortion strains the crystal by up to 0.4% and shifts atoms by up to 0.01 Å, which is averaged out in the structure that is given."]}, "run_times": {"this_property": ["The learned potential PET-OMat, relaxations of a supercell with a vacancy (95 atoms, 2 defect positions): 39 s on 16 vCPUs (AMD EPYC).", "r²SCAN relaxation in a fixed cell, 4 runs (18 k-points, spin-polarised): from 36 min (95 atoms, 4 steps) to 1.9 h (95 atoms, 5 steps) on 16 vCPUs, summing to 4.4 h.", "r²SCAN single point, 4 runs (spin-polarised): from 23 s (16 atoms, 108 k-points) to 15 min (95 atoms, 18 k-points) on 16 vCPUs, summing to 32 min.", "r²SCAN single point (95 atoms, 144 k-points, spin-polarised): 2.1 h on 32 vCPUs (Intel Xeon).", "Together these used 147 vCPU-hours.", "Its runs, timed or not, include those on the perfect crystal, but not any shared ones behind its element's energy."]}}